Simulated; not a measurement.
{"fragment": "CH3NCH2", "formula": "C2H5N", "face": "CoSi₂(111)", "about": "Part of a network of reactions for the thermal atomic layer deposition of CoSi2 on itself. The slab was cut from the crystal at rev-vdW-DF2's lattice (a = 5.349 Å), and is 10.7 Å thick, with its lowest 50% of atoms held and Si outermost. In rev-vdW-DF2 it had the lowest surface energy of 18 endings of 9 low-index faces that aren't polar, each in its smallest cell, at chemical potentials midway between those of the film's equilibria with its two neighbouring solids. In rev-vdW-DF2's tests of this slab with Cl, CO and an adatom, a finer k-mesh than the energies' moved an energy of adsorption by up to 0.02 eV (1.6%), a wider cell (where the site was the same) by 0.01 eV (1.2%), and more held layers by 0.09 eV (7.5%), where the percentages are of those energies' mean size.", "method": "Plane-wave PAW DFT. rev-vdW-DF2 made the structures and vibrations, from starts that learned potentials proposed, and r²SCAN+rVV10, optB88-vdW and RPBE are single points on those structures. optB88-vdW is close kin to rev-vdW-DF2, so their agreement shows little, and RPBE has no dispersion, so it binds large fragments too weakly. A star marks what is adsorbed. Each fragment is alone in its cell on a clean face, where a film that grows is crowded and rough. Energies are electronic, with no zero-point energy unless they say so. The slab is Co36Si72, with its lowest 54 atoms held, in a cell of 1.12 nm² by 27.5 Å, with a dipole correction. Its k-mesh is 2×2 shifted for structures and 3×3 shifted for energies, which are extrapolated from a Gaussian smearing of 0.2 eV. Each energy had a search for lower electronic states. rev-vdW-DF2's also tested for a magnet, and the other methods have spin only where it found one. Free molecules and solids were relaxed in rev-vdW-DF2 too, in cells and meshes of their own, and each method has one cutoff for them and the slab. Atoms count as bonded within 1.22 times the sum of their covalent radii plus 0.1 Å, and hollows of different stacking aren't told apart. Wavenumbers are with the slab held still, so by the reduced mass the stretch of a bond to one of its atoms is too low, by up to about half where that atom is much the lighter.", "search": "The learned potential PET-MAD relaxed 112 starts, which were made by docking it at random sites. It then tried 64 changes to the lowest. Another learned potential relaxed 144 more starts. DFT relaxed 4 of the proposed structures.", "known_errors": ["Against 9 binding energies of H, O and small molecules on Ru, Rh and Ir, derived from measurements, the mean absolute error was 0.33 eV (29% of the mean size) in rev-vdW-DF2, 0.49 (43%) in r²SCAN+rVV10, 0.33 (29%) in optB88-vdW and 0.29 (25%) in RPBE. In rev-vdW-DF2, all of them were too strong. RPBE's error is mostly that of NH₃ and two alkanes, which it binds too weakly or not at all. In rev-vdW-DF2, 7 differences between them of over 0.2 eV (0.61 on average) were 25% off, and 100% had the right sign. So rev-vdW-DF2 missed our pass mark (0.2 eV and 25%, with differences under 50% off and 85% right in sign). Trends between faces are barely tested. No measured case had a halogen, a precursor or a large ligand, or was on Mo or a compound.", "A random 75 early fragments were searched again, about three times as hard and from another seed. In rev-vdW-DF2 that found a state over 0.1 eV lower (3% of a mean formation energy) in 6 of them, by at most 0.8 eV. The larger ones among them had had about 50 to 65 starts on PET-MAD, where later ones have 112."], "first_starts_that_became_something_else_on_PET-MAD": {"CH3NCH* + H*": 5}, "adsorption_energy_eV": {"reaction": "CH3NCH2(g) → CH3NCH2*", "rev-vdW-DF2": -1.5, "r²SCAN+rVV10": -1.77, "optB88-vdW": -1.47, "RPBE": -0.54, "range": "1.23 eV, 93% of their mean size (0.30 eV without RPBE)", "signs": "agree"}, "formation_energy_eV": {"reaction": "2 CH4(g) + NH3(g) → CH3NCH2* + 3 H2(g)", "rev-vdW-DF2": 1.61, "r²SCAN+rVV10": 1.72, "optB88-vdW": 1.58, "RPBE": 2.78, "range": "1.20 eV, 62% of their mean size (0.14 eV without RPBE)", "signs": "agree"}, "desorption": {"about": "Whole, by detailed balance with an ideal gas, assuming that every collision sticks with no barrier, on 15 sites a nm². It may react sooner. The adsorbate's atoms vibrate harmonically on a rigid slab, with imaginary modes and those under 50 cm⁻¹ raised to that, which understates the entropy of what is loosely bound.", "°C": [200, 300, 400], "rev-vdW-DF2_zero_point_change_on_adsorbing_eV": 0.07, "free_energy_of_adsorption_at_10_Pa_eV": {"rev-vdW-DF2": [-0.09, 0.19, 0.47], "r²SCAN+rVV10": [-0.36, -0.07, 0.21], "optB88-vdW": [-0.06, 0.22, 0.5]}, "log10_rate_constant_per_s": {"rev-vdW-DF2": [3.1, 5.7, 7.6], "r²SCAN+rVV10": [0.3, 3.4, 5.6], "optB88-vdW": [3.4, 6.0, 7.8], "range": [3.1, 2.6, 2.2]}, "unbound_at_this_structure_or_too_weakly_bound_for_a_rate_in": ["RPBE"]}, "in_rev-vdW-DF2": {"bonded": "C to 1 Si; N to 1 Co and 1 Si", "bonds_to_the_slab_Å": {"C1–Si(s)": [1.97], "N4–Si(s)": [1.85], "N4–Co(s)": [2.04]}, "own_bonds_Å": {"C1–H2": 1.1, "C1–H3": 1.1, "C1–N4": 1.49, "N4–C5": 1.47, "C5–H6": 1.1, "C5–H7": 1.1, "C5–H8": 1.1}, "bader_charge_e": -1.16, "bader_charges_e": {"C1": -0.28, "H2": 0.03, "H3": 0.03, "N4": -1.3, "C5": 0.3, "H6": 0.01, "H7": 0.01, "H8": 0.03}, "work_function_eV": {"clean": 5.15, "with_it": 4.49}, "d_band_centre_of_the_bonded_atoms_when_clean_eV": -1.26, "largest_move_of_a_slab_atom_Å": 0.16, "wavenumbers_cm-1": "137 163 212 265 293 376 441 565 670 869 1030 1089 1112 1155 1206 1380 1399 1419 1436 2907 2912 2969 2981 3010", "poses_and_their_eV_above_it_on_the_structures_mesh": [["C to 1 Si; N to 1 Co and 1 Si", 0.0], ["C to 1 Co and 1 Si; N to 1 Co and 1 Si", 0.08], ["N to 1 Si", 0.34], ["C to 1 Co; N to 1 Si", 0.44]], "structure_Å": "C1 0.00 0.00 1.67; H2 0.46 0.61 2.46; H3 -0.17 -1.02 2.05; N4 -1.28 0.65 1.26; C5 -1.80 1.55 2.31; H6 -2.04 0.96 3.21; H7 -1.04 2.31 2.57; H8 -2.70 2.06 1.96; Si(s) 1.18 -0.06 0.09; Co(s) -0.72 1.22 -0.61; Si(s) -2.55 -0.08 0.13"}, "run_times": ["a search for a fragment's poses with the learned potential PET-MAD (116 atoms): 815 s on 16 vCPUs (AMD EPYC).", "relaxations with a learned potential, and not DFT (116 atoms): 27 s on one shared H100.", "rev-vdW-DF2 relaxation of a slab, 5 runs (108 to 116 atoms): 32 to 281 s each on 16 vCPUs (AMD EPYC).", "rev-vdW-DF2 single point on a slab, with a search for lower electronic states, 4 runs (108 to 116 atoms): 19 to 399 s each on 16 vCPUs (AMD EPYC).", "r²SCAN+rVV10 single point on a slab, with a search for lower electronic states, 2 runs (108 to 116 atoms): 115 to 237 s each on 16 vCPUs (AMD EPYC).", "optB88-vdW single point on a slab, with a search for lower electronic states, 2 runs (108 to 116 atoms): 45 to 84 s each on 16 vCPUs (AMD EPYC).", "RPBE single point on a slab, with a search for lower electronic states, 2 runs (108 to 116 atoms): 34 to 58 s each on 16 vCPUs (AMD EPYC).", "rev-vdW-DF2 force constants of an adsorbate by finite differences in the DFT code, 2 runs (116 atoms): 609 to 615 s each on 16 vCPUs (AMD EPYC)."]}